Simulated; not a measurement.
{"formula": "NbMnRu2", "space_group": "Fm-3m", "property": "plasma frequency and Fermi velocity", "method": {"name": "r²SCAN", "program": "The DFT code and BoltzTraP2 26.3.1", "known_error": "In our tests on 28 metals, its plasma frequencies missed the measured ones by 13% in the median and were mostly too high, most of all in the magnets Fe and FeSn, at 1.7 and 2.6 times the measured."}, "notes": ["BoltzTraP2 interpolated the bands from 512 irreducible k-points. The sums over the Fermi surface are at 300 K, without spin–orbit coupling, averaged over magnetic domains. The plasma frequency is Drude's, unscreened. All electrons are taken to have one mean free path λ, which isn't calculated. Correlations that make electrons heavier are left out.", "These are the figures of the magnetic order that is given, and can change much with that order.", "The remaining notes are on the crystal's structure and ground state.", "r²SCAN can give a metal moments that are too large, or that the real one lacks, and can choose the wrong order."], "caution": "The crystal's structure or ground state is in some doubt; see the notes after the results.", "values": {"plasma_frequency_eV": 4.08, "rms_fermi_velocity_1e5_m_per_s": 3.42, "resistivity_times_mean_free_path_1e-16_ohm_m2": 11.5}, "structure": {"cell": {"a": 6.186}, "sites": [["Nb", "4a", 0, 0, 0], ["Mn", "4b", 0.5, 0.5, 0.5], ["Ru", "8c", 0.25, 0.25, 0.25]], "relaxed_in": "r²SCAN", "starting_structure": "a calculated one from the Materials Project"}, "ground_state": {"method": "r²SCAN", "program": "dft", "energy_above_hull_meV_per_atom": 0, "magnetic_order": "antiferromagnetic", "kind_of_order_is_decided_in_this_method": false}, "notes_on_the_results": {"notes": ["On their own k-mesh, these sums have 0.80 states per eV and atom at the Fermi level.", "The remaining notes are on the crystal's structure and ground state.", "The magnetic order is undecided, since the lowest states are too close to rank with confidence.", "In its magnetic order, a distortion strains the crystal by up to 0.5%, which is averaged out in the structure that is given."]}, "run_times": {"this_property": ["r²SCAN single point with band energies, 5 runs (8 atoms, 2,048 k-points, spin-polarised): from 22 s (bands at 88 k-points) to 34 s (bands at 320 k-points) on 16 vCPUs (AMD EPYC), summing to 2.4 min.", "BoltzTraP2, band interpolation and Boltzmann transport, 3 runs (8 atoms, 8 bands): from 7 s (88 irreducible k-points) to 9 s (512 irreducible k-points) on 4 vCPUs (AMD EPYC), summing to 24 s.", "Together these used 39 vCPU-minutes."]}}